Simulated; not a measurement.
{"formula": "Ca3IrIn", "space_group": "Fmmm", "property": "optical response and colour of a metal", "method": {"name": "r²SCAN", "program": "dft", "known_error": "In our tests on 21 metals, its reflectance near 633 nm missed the measured one by 4 percentage points in the median, but by 19 to 28 in copper, TiN and AuAl₂, and in an earlier test by 38 in VN."}, "notes": ["The spectrum is that of independent particles, without local fields or spin–orbit coupling. The free electrons' damping isn't calculated, but taken as 0.1 eV. The transitions between bands are smeared by 0.1 eV, and their lifetimes, which would smooth peaks and dips, are left out.", "A reflectance is a flat surface's at normal incidence, and the colour is that of its mirror reflection in daylight. They and ε are means over polarisations. The film is free-standing and has that mean ε, and the sunlight is AM1.5G. The sphere is far smaller than the wavelength, and a value for a range is a mean over photon energy.", "The lowest plasmon is taken as the first energy at which ε₁ rises through zero with an ε₂ under 2, or under 5 if that zero is sharp. The strongest peak of energy loss can lie far higher. Over 8 eV ε₁ often grazes zero, so the plasmon can be many eV wide, and another zero could have counted. Its energy hasn't been tested against measurement."], "values": {"unscreened_plasma_energy_of_free_electrons_eV": 3.84, "least_unscreened_plasma_energy_over_polarisations_eV": 2.88, "polarisation_of_plasmon_and_onset": "along a", "lowest_plasmon_eV": 10.96, "interband_onset_eV": null, "reflectance_percent": {"450 nm": 46, "550 nm": 57, "633 nm": 60, "650 nm": 61}, "permittivity_at_633_nm": {"ε1": -6.8, "ε2": 13}, "interband_ε2": {"0.5 eV": 49, "0.75 eV": 25, "1 eV": 19, "1.25 eV": 20, "1.5 eV": 22, "2 eV": 13, "3 eV": 6.7, "5 eV": 5.8}, "plasmonic_quality_−ε1/ε2_at_633_nm": 0.51, "colour_CIELAB": {"L*": 80, "a*": -1, "b*": 10, "C*": 10}, "sunlight_absorbed_by_an_opaque_piece_percent": 41, "daylight_through_a_10_nm_film_percent": 38, "width_of_hyperbolic_range_eV": 0.0, "absorption_of_a_small_sphere_in_water_um2_per_um3": {"400 to 700 nm": 29, "700 to 1350 nm": 6.4}, "mean_interband_ε2_from_800_to_2500_nm": 25}, "structure": {"cell": {"a": 6.63, "b": 9.813, "c": 16.39}, "sites": [["Ca", "8i", 0, 0, 0.2042], ["Ca", "16m", 0, 0.198, 0.39], ["Ir", "8f", 0.25, 0.25, 0.25], ["In", "8g", 0.2101, 0, 0]], "relaxed_in": "r²SCAN", "starting_structure": "a calculated one from the Alexandria database"}, "ground_state": {"method": "r²SCAN", "program": "dft", "energy_above_hull_meV_per_atom": 57, "magnetic_order": "none"}, "notes_on_the_results": {"notes": ["The free electrons' plasma energy is 3.84 eV (5.2 along a, 3.0 along b and 2.9 along c). The plasmon is given for light polarised along a, where the crystal conducts best. That polarisation's ε₁ first rises through zero at 4.20 eV, but with an ε₂ of 4.3 that is too damped to count as a plasmon. With such a loss a zero counts only if its width is under a fifth of its energy, and this one's width is 2.59 eV. The lowest zero that is sharp, or has little loss, is the plasmon at 10.96 eV.", "Up to 8 eV, the mean ε₂ of the transitions between bands has a local peak of 7.2 at 4.2 eV. For light polarised along a, the ε₂ of the transitions between bands is already over 1 at 0.3 eV, the lowest energy that is looked at, so no onset is given. A clear window, in which it stays under 1 just above the plasmon, is looked for only where the plasmon lies under 5 eV.", "At 633 nm, by axis, ε is −12 + 12i along a, −4.1 + 15i along b and −4.7 + 13i along c. Depending on the polarisation, it reflects 70% along a, 55% along b and 55% along c, a contrast of 15 points.", "The absorption of a small sphere of it in water has no strong, clear peak between 0.5 and 5 eV, but rises to 85 μm² per μm³ by 5 eV. The sphere's plasmon needs ε₁ near −3.5 and a small ε₂.", "From 3.22 eV to 4.17 eV, ε₁ is negative for one polarisation and positive for another, and that is the widest of several such stretches. But to count as hyperbolic it has to be larger in size than ε₂ in both, and no such range is 0.05 eV wide. Within that stretch it comes nearest at 3.85 eV, where ε is −1.6 + 4.1i along a, 0.68 + 6.6i along b and 2.7 + 6.8i along c."]}, "run_times": {"this_property": ["r²SCAN single point with independent-particle optics (10 atoms, 240 k-points, 120-point k-mesh for the optics, 175 bands, k·p interpolation between the k-points): 2.1 min on 4 vCPUs (AMD EPYC)."]}}